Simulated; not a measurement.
{"formula": "Ba2Pt6SnSi", "space_group": "C2/m", "property": "optical response and colour of a metal", "method": {"name": "r²SCAN", "program": "dft", "known_error": "In our tests on 21 metals, its reflectance near 633 nm missed the measured one by 4 percentage points in the median, but by 19 to 28 in copper, TiN and AuAl₂, and in an earlier test by 38 in VN."}, "notes": ["The spectrum is that of independent particles, without local fields or spin–orbit coupling. The free electrons' damping isn't calculated, but taken as 0.1 eV. The transitions between bands are smeared by 0.1 eV, and their lifetimes, which would smooth peaks and dips, are left out.", "A reflectance is a flat surface's at normal incidence, and the colour is that of its mirror reflection in daylight. They and ε are means over polarisations. The film is free-standing and has that mean ε, and the sunlight is AM1.5G. The sphere is far smaller than the wavelength, and a value for a range is a mean over photon energy.", "The lowest plasmon is taken as the first energy at which ε₁ rises through zero with an ε₂ under 2, or under 5 if that zero is sharp. The strongest peak of energy loss can lie far higher. Over 8 eV ε₁ often grazes zero, so the plasmon can be many eV wide, and another zero could have counted. Its energy hasn't been tested against measurement."], "values": {"unscreened_plasma_energy_of_free_electrons_eV": 3.29, "least_unscreened_plasma_energy_over_polarisations_eV": 2.8, "polarisation_of_plasmon_and_onset": "in the direction in which the crystal conducts best", "lowest_plasmon_eV": 11.57, "interband_onset_eV": null, "reflectance_percent": {"450 nm": 53, "550 nm": 53, "633 nm": 54, "650 nm": 54}, "permittivity_at_633_nm": {"ε1": 0.99, "ε2": 21}, "interband_ε2": {"0.5 eV": 46, "0.75 eV": 39, "1 eV": 26, "1.25 eV": 20, "1.5 eV": 21, "2 eV": 21, "3 eV": 12, "5 eV": 5.1}, "colour_CIELAB": {"L*": 78, "a*": 0, "b*": 1, "C*": 1}, "sunlight_absorbed_by_an_opaque_piece_percent": 45, "daylight_through_a_10_nm_film_percent": 24, "width_of_hyperbolic_range_eV": 0.0, "absorption_of_a_small_sphere_in_water_um2_per_um3": {"400 to 700 nm": 17, "700 to 1350 nm": 5.9}, "mean_interband_ε2_from_800_to_2500_nm": 30}, "structure": {"cell": {"a": 12.2, "b": 5.699, "c": 8.31, "beta": 128.84}, "sites": [["Ba", "4i", 0.252, 0, 0.8132], ["Pt", "4i", 0.2547, 0, 0.3706], ["Pt", "8j", 0.0368, 0.2497, 0.3031], ["Sn", "2a", 0, 0, 0], ["Si", "2d", 0, 0.5, 0.5]], "relaxed_in": "r²SCAN", "starting_structure": "a calculated one from the Alexandria database"}, "ground_state": {"method": "r²SCAN", "program": "dft", "energy_above_hull_meV_per_atom": 36, "magnetic_order": "none"}, "notes_on_the_results": {"notes": ["The free electrons' plasma energy is 3.29 eV (3.7 along b, 3.3 nearly perpendicular to the bc plane and 2.8 at 6° from c). The plasmon is given for light polarised in the direction in which the crystal conducts best. That polarisation's ε₁ first rises through zero at 0.86 eV, but with an ε₂ of 27 that is too damped to count as a plasmon. The lowest zero that is sharp, or has little loss, is the plasmon at 11.57 eV.", "For light polarised in the direction in which the crystal conducts best, the ε₂ of the transitions between bands is already over 1 at 0.3 eV, the lowest energy that is looked at, so no onset is given. A clear window, in which it stays under 1 just above the plasmon, is looked for only where the plasmon lies under 5 eV.", "At 633 nm, by axis, ε is −1.9 + 21i along b, 0.98 + 21i at 16° from c and 3.9 + 22i at 55° from a. Depending on the polarisation, the reflectance runs from 53 to 56%, a contrast of 3 points.", "The absorption of a small sphere of it in water has no strong, clear peak between 0.5 and 5 eV, but rises to 69 μm² per μm³ by 5 eV. The sphere's plasmon needs ε₁ near −3.5 and a small ε₂.", "From 4.63 eV to 5.80 eV, ε₁ is negative for one polarisation and positive for another, and that is the widest of several such stretches. But to count as hyperbolic it has to be larger in size than ε₂ in both, and no such range is 0.05 eV wide. Within that stretch it comes nearest at 5.16 eV, where ε is −0.51 + 5.0i along b and 0.52 + 4.6i nearly perpendicular to the bc plane."]}, "run_times": {"this_property": ["r²SCAN single point with independent-particle optics (10 atoms, 288 k-points, 144-point k-mesh for the optics, 178 bands, k·p interpolation between the k-points): 51 s on 16 vCPUs (AMD EPYC)."]}}